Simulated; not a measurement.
{"series": "The electrons' wind on dissolved Ti in conductors for wiring", "what_changes": "the conductor, and the jump where it has several", "about": "These values are gathered from the members' own records, and the series may have further members that aren't given here. A pair of members is compared in the methods that have both. The methods disagree on it if two put it in opposite orders, each by more than any stated margin, and it's otherwise too close to tell if one is within that margin. Signs are counted likewise. A percentage is null where the mean size is within the margin. Agreement between methods doesn't show that they're right.", "quantities": [{"quantity": "the wind's coefficient K, in µΩ·cm, for a current along the jump", "methods_and_checks": ["By our own script, with one relaxation time, on Hamiltonians from plane-wave PAW DFT, for a named jump into a vacancy in the bulk. K is the current's work over the whole jump, divided by the jump's length, the charge e and the current density. It's negative where the atom is pushed along the electrons' flow, towards the anode, and K over the metal's resistivity is the wind's part of this jump's effective charge Z*. The field's direct force isn't in it. An element's measured Z* combines all the jumps that carry it through the crystal, and a solute's also has the flow of vacancies around it. This method missed its lab check. Against 14 firmly measured effective charges times resistivities, nearly all in noble or simple metals, the main method had the wrong sign in 1 (sodium, whose cold cell distorted), and erred by a factor of 1.7 on average, with a wrong sign counted as tenfold. Against 14 less certain ones it had the wrong sign in 4, and the factor was 3.3. In transition metals its sign was wrong in 3 of 4. Most measurements include the direct force, and laboratories differ severalfold. We found none for Ru, Mo, Rh, Ir, W or a compound."], "members": [{"member": "Ti's jump of 2.53 Å along [0 0.5 0.5] in Cu", "r²SCAN": -320.0, "PBEsol": -328.0, "RPBE": -348.0, "LAK": -323.0}, {"member": "Ti's jump of 2.64 Å along [0.33 0.67 0.5] in Ru", "note": "With its copies this jump leads through the whole crystal. For a current along c, r²SCAN gives 75. For a current across c, r²SCAN gives 104. K's real sign may be the opposite, since this method often had the wrong sign against the few, uncertain measurements in transition metals.", "r²SCAN": 85.0, "PBEsol": 78.0, "RPBE": 83.0, "LAK": 92.0}, {"member": "Ti's jump of 2.69 Å along [0 0.5 0.5] in Rh", "note": "K's real sign may be the opposite, since this method often had the wrong sign against the few, uncertain measurements in transition metals.", "r²SCAN": 74.0, "PBEsol": 78.0, "RPBE": 79.0, "LAK": 69.0}, {"member": "Ti's jump of 2.70 Å along [1 1 0] in Ru", "note": "With its copies this jump leads only within layers. K's real sign may be the opposite, since this method often had the wrong sign against the few, uncertain measurements in transition metals.", "r²SCAN": 77.0, "PBEsol": 72.0, "RPBE": 77.0, "LAK": 85.0}, {"member": "Ti's jump of 2.72 Å along [0 0.5 0.5] in Ir", "note": "K's real sign may be the opposite, since this method often had the wrong sign against the few, uncertain measurements in transition metals.", "r²SCAN": 92.0, "PBEsol": 95.0, "RPBE": 96.0, "LAK": 92.0}, {"member": "Ti's jump of 2.73 Å along [0.5 0.5 0.5] in Mo", "note": "K's real sign may be the opposite, since this method often had the wrong sign against the few, uncertain measurements in transition metals.", "r²SCAN": 61.0, "PBEsol": 66.0, "RPBE": 66.0, "LAK": 62.0}, {"member": "Ti's jump of 2.86 Å along [0.5 0.5 0.5] in Ta", "note": "K's real sign may be the opposite, since this method often had the wrong sign against the few, uncertain measurements in transition metals.", "r²SCAN": 55.0, "PBEsol": 60.0, "RPBE": 56.0, "LAK": 32.0}, {"member": "Ti's jump of 2.74 Å along [0.5 0.5 0.5] in W", "note": "K's real sign may be the opposite, since this method often had the wrong sign against the few, uncertain measurements in transition metals.", "r²SCAN": 27.0, "PBEsol": 44.0, "RPBE": 36.0, "LAK": 17.0}, {"member": "Ti's jump of 2.83 Å along [0 0.5 0.5] in Al", "r²SCAN": -710.0, "PBEsol": -730.0, "RPBE": -704.0, "LAK": -709.0}, {"member": "Ti's jump of 2.86 Å along [0.5 0.5 0.5] in Nb", "note": "K's real sign may be the opposite, since this method often had the wrong sign against the few, uncertain measurements in transition metals.", "r²SCAN": 66.0, "PBEsol": 62.0, "RPBE": 67.0, "LAK": 71.0}, {"member": "Ti's jump of 2.58 Å along [0.5 0.5 0.5] in V"}, {"member": "Ti's jump of 2.77 Å along [0 0.5 0.5] in Pd"}, {"member": "Ti's jump of 2.79 Å along [0 0.5 0.5] in Pt"}, {"member": "Ti's jump of 2.90 Å along [0 0.5 0.5] in Ag", "note": "In r²SCAN the atom's d shell abruptly changes its filling, so K is rough. The straight line between two Hamiltonians is an assumption, and these runs can't say whether a real atom has such states. The functionals differ widely here. A magnetic defect's scattering depends on how near each puts its spin-split levels to the Fermi level, so the first one's value is no surer than the others'. The search found moments, which the wind's runs have, but the path was relaxed without them.", "r²SCAN": -441.0, "PBEsol": -601.0, "RPBE": -631.0}, {"member": "Ti's jump of 2.92 Å along [0 0.5 0.5] in Au", "note": "The band itself, on fewer k-points, had its top at 0.94 eV. In r²SCAN the atom's d shell abruptly changes its filling, so K is rough. The straight line between two Hamiltonians is an assumption, and these runs can't say whether a real atom has such states. In r²SCAN an image's electronic state has less symmetry than its atoms. We kept to one of that state's equivalent copies, which share their K along the jump. The functionals differ widely here. A magnetic defect's scattering depends on how near each puts its spin-split levels to the Fermi level, so the first one's value is no surer than the others'. The search found moments, which the wind's runs have, but the path was relaxed without them.", "r²SCAN": -247.0, "PBEsol": -381.0, "RPBE": -494.0}]}]}